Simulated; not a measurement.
{"formula": "Sc2Ti3TaN6", "space_group": "C2/m", "property": "optical response and colour of a metal", "method": {"name": "r²SCAN", "program": "dft", "known_error": "In our tests on 21 metals, its reflectance near 633 nm missed the measured one by 4 percentage points in the median, but by 19 to 28 in copper, TiN and AuAl₂, and in an earlier test by 38 in VN."}, "notes": ["The spectrum is that of independent particles, without local fields or spin–orbit coupling. The free electrons' damping isn't calculated, but taken as 0.1 eV. The transitions between bands are smeared by 0.1 eV, and their lifetimes, which would smooth peaks and dips, are left out.", "A reflectance is a flat surface's at normal incidence, and the colour is that of its mirror reflection in daylight. They and ε are means over polarisations. The film is free-standing and has that mean ε, and the sunlight is AM1.5G. The sphere is far smaller than the wavelength, and a value for a range is a mean over photon energy. The dip is the lowest clear local minimum from 390 to 750 nm, and its place is only rough.", "The lowest plasmon is taken as the first energy at which ε₁ rises through zero with an ε₂ under 2, or under 5 if that zero is sharp. The strongest peak of energy loss can lie far higher."], "structure": {"cell": {"a": 5.312, "b": 9.199, "c": 5.307, "beta": 109.52}, "sites": [["Sc", "4g", 0, 0.1665, 0], ["Ti", "2c", 0, 0, 0.5], ["Ti", "4h", 0, 0.3291, 0.5], ["Ta", "2b", 0, 0.5, 0], ["N", "4i", 0.2575, 0, 0.2615], ["N", "8j", 0.2496, 0.1649, 0.744]], "relaxed_in": "r²SCAN", "starting_structure": "a calculated one from the Alexandria database"}, "values": {"unscreened_plasma_energy_of_free_electrons_eV": 5.26, "least_unscreened_plasma_energy_over_polarisations_eV": 4.41, "polarisation_of_plasmon_and_onset": "in the direction in which the crystal conducts best", "lowest_plasmon_eV": 2.7, "interband_onset_eV": null, "width_of_clear_window_above_plasmon_eV": 0.0, "reflectance_percent": {"450 nm": 15, "550 nm": 71, "633 nm": 82, "650 nm": 83}, "permittivity_at_633_nm": {"ε1": -9.0, "ε2": 3.2}, "dip_in_reflectance": {"wavelength_nm": 430, "reflectance_percent": 12}, "interband_ε2": {"0.5 eV": 156, "0.75 eV": 57, "1 eV": 19, "1.25 eV": 9.2, "1.5 eV": 5.5, "2 eV": 2.7, "3 eV": 2.2, "5 eV": 6.6}, "plasmonic_quality_−ε1/ε2_at_633_nm": 2.8, "colour_CIELAB": {"L*": 87, "a*": -7, "b*": 56, "C*": 56}, "sunlight_absorbed_by_an_opaque_piece_percent": 27, "daylight_through_a_10_nm_film_percent": 71, "width_of_hyperbolic_range_eV": 0.0, "absorption_of_a_small_sphere_in_water_um2_per_um3": {"400 to 700 nm": 45, "700 to 1350 nm": 2.5}, "mean_interband_ε2_from_800_to_2500_nm": 39}, "ground_state": {"method": "r²SCAN", "program": "dft", "energy_above_hull_meV_per_atom": 54, "magnetic_order": "none"}, "notes_on_the_results": {"notes": ["The free electrons' plasma energy is 5.26 eV (6.0 at 52° from a, 5.2 along b and 4.4 at 33° from c). The plasmon is given for light polarised in the direction in which the crystal conducts best. With the transitions between bands, the lowest plasmon lies at 2.70 eV, where that polarisation's ε₁ rises through zero and ε₂, with the free electrons' part, is 2.0. With such a loss a zero counts only if its width is under a fifth of its energy, and this one's width is 0.50 eV.", "Up to 8 eV, the mean ε₂ of the transitions between bands has a local peak of 9.4 at 6.2 eV. For light polarised in the direction in which the crystal conducts best, the ε₂ of the transitions between bands is already over 1 at 0.3 eV, the lowest energy that is looked at, so no onset is given. It is over 1 at the plasmon, so no clear window, in which it would stay under 1, opens there.", "At 633 nm, depending on the polarisation, the reflectance runs from 80 to 83%, a contrast of 2 points by the unrounded values.", "Between 0.5 and 5 eV, a small sphere of it in water absorbs with its most prominent peak at 2.37 eV, where its cross-section for each volume is 118 μm² per μm³ and ε is −3.3 + 2.0i for the polarisation that absorbs most. The sphere's plasmon needs ε₁ near −3.5 and a small ε₂.", "From 0.32 eV to 0.43 eV, ε₁ is negative for one polarisation and positive for another, and that is the widest of several such stretches. But to count as hyperbolic it has to be larger in size than ε₂ in both, and no such range is 0.05 eV wide. Within that stretch it comes nearest at 0.36 eV, where ε is −185 + 131i along b and 36 + 221i at 30° from c."]}, "run_times": {"this_property": ["r²SCAN single point with independent-particle optics (12 atoms, 8×8×8 k-mesh, 125 bands, k·p interpolation between the k-points): 47 s on 16 vCPUs (AMD EPYC)."]}}